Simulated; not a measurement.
{"formula": "Zn", "space_group": "P6_3/mmc", "property": "the optical frequencies, with the atoms that move in each", "method": {"name": "lattice dynamics at Γ, starting from the crystal as relaxed in r²SCAN+D3", "program": "our DFT code", "run_in": "r²SCAN+D3", "as_run": ["Our DFT code calculated the vibrations at Γ by perturbation theory in r²SCAN+D3, for the relaxed crystal."], "in_general": "The harmonic frequencies at the zone centre of the primitive cell are calculated in the ground state's own method and magnetic order, for a metal or an insulator. They leave out the longitudinal shift, anharmonicity and the rest of the zone, so they can't show that a crystal is stable. Against 15 or more crystals' measurements, r²SCAN's and HSE06's highest frequency was typically 2 or 3% off, more if soft. Our DFT code gives the force constants, or VASP the forces on displaced atoms, from which our own scripts take them. The scripts impose the crystal's symmetry and the acoustic sum rule, and find the modes."}, "notes": ["Our DFT code calculated the vibrations at Γ by perturbation theory in r²SCAN+D3, for the relaxed crystal."], "structure": {"cell": {"a": 2.61, "c": 4.721}, "sites": [["Zn", "2c", "1/3", "2/3", 0.25]], "relaxed_in": "r²SCAN+D3", "starting_structure": "a measured one from the Crystallography Open Database"}, "values": {"lowest_optical_vibration_at_Γ_in_cm⁻¹": 86, "highest_vibration_at_Γ_without_the_longitudinal_shift_in_cm⁻¹": 169}, "notes_on_the_results": {"notes": ["Optical vibrations at Γ in cm⁻¹: 86 (×2), 169.", "The root mean square of all the frequencies at Γ, with the three acoustic ones as zero, is 85 cm⁻¹."]}, "run_times": {"this_calculation": ["Our DFT code, r²SCAN+D3 DFPT Γ-point phonons with their ground state (2 atoms, 8,750 k-points): 34 s on 16 vCPUs (AMD EPYC)."]}}